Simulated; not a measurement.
{"material": "amorphous SiO₂/largely crystalline HfO₂ with an oxide layer of Th", "family": "dipole layers between amorphous silica and largely crystalline hafnia", "design": {"dopant": "Th", "codopant": null, "share": 50}, "added_cations_1e14_per_cm2": {"Th": 7.26}, "method": "Learned potentials made this structure. NEP89 quenched the two films, and PET-MAD relaxed them, and then, with every mass set to 25 u, melted the middle of the stack at 5000 K, held it at 3200 K for 4.5 ps, cooled it to 1400 K in 9 ps and then to 100 K, and relaxed it. r²SCAN at 500 eV (PAW, Γ point, dipole correction) then relaxed it for up to 12 steps, towards 0.12 eV/Å. Atoms tagged 0 stayed where the potentials put them, and those tagged 2 moved as one body. The undoped stacks' and crystalline oxides' values were calculated beforehand in the DFT code, with the same PAW files. A threshold shift is the vacuum step of a blank, which is the same stack with a layer of HfO₂, less this stack's.", "check_against_measurements": "This method missed its check: for six elements, differences between mean shifts were 0.32 V off, where 0.25 was allowed and predicting no change gives 0.44. That supports a large change's direction, and not its size. The other quantities are unchecked. No measured shift was compared for Th.", "limits": "There is no silicon channel, gate metal or fixed charge, and the layer was put at the interface by hand. The potentials have no explicit long-range electrostatics. PET-MAD's energies favour large dipoles more than r²SCAN's do, so it probably exaggerates differences between layers. The slab's free faces can set its gap. The melt's height is fixed by an assumed volume for each oxide, which the added thickness mostly repeats.", "note": "This is one small glass. Its step scatters from glass to glass by 0.6 to 1.2 V, depending on the layer, so only the mean of many is a prediction. A state's shares are as the DFT code divides it among the atoms, and another division would give other shares.", "zero_of_the_shifts": "The blank only adds HfO₂ to HfO₂, which should shift nothing, yet its vacuum step lies 0.26 ± 0.05 V from that of the stack with no layer, for an unknown cause. So the zero of these shifts is unsure by about that much, and those from the blank were mostly more negative than the measured ones.", "threshold_shift_of_all_cells_V": {"mean": -0.469, "standard_error": 0.066, "cells": 127, "mean_from_the_stack_with_no_layer": -0.197}, "r2SCAN": {"vacuum_step_hafnia_less_silica_eV": -0.733, "slab_gap_eV": 4.358, "highest_filled_state_shares": {"O": 0.95, "Si": 0.0, "Hf": 0.05, "Th": 0.0}, "lowest_empty_state_shares": {"O": 0.41, "Si": 0.01, "Hf": 0.35, "Th": 0.23}, "threshold_shift_V": -0.875, "largest_force_left_eV_per_angstrom": 0.107, "dopants": {"Th": {"effective_coordination_number": 5.9, "oxygen_bond_angstrom": 2.349, "share_of_its_oxygens_on_Si": 0.41, "share_of_its_oxygens_on_Hf": 0.56}}, "Si_O_Si_bridges": 42, "oxygens_on_one_Si": 12, "O_O_bonds": 0}, "structure_from_the_learned_potentials": {"cell_angstrom": [10.5, 10.5, 30.0], "elements": "O O O Si O Si O Si O O O Si Si O Si O Si O O Si O O O Si Si O O O Si Si O Si O Si O Si O Si O Si O O Si O Si O O O O Si O O O O O O O O O O Si O Si O Si O O O O O Si O Hf Hf O Hf O O O O O O Hf O Hf Hf O Hf O Hf O O O O O Hf Hf Hf O O Hf O Hf O O O O Hf Hf O O O Hf O O O Hf O O Hf O O O Hf O O O O O O Hf O Hf O O O Hf O O Hf O O Hf O O O O Th O O O Th O O O Th O O Th O Th Th O O O Th Th O", "tags": "111010011010001111101001000000111001010101100100101101010011110010001110222112122122121111221112111212121121212122121122212221212111212212121221111111111111111111111111", "positions_angstrom": [[2.63, 6.122, 10.254], [3.423, 0.644, 12.196], [4.662, 0.099, 10.005], [3.048, 6.274, 8.671], [5.745, 5.513, 9.759], [3.704, 4.766, 6.206], [3.866, 1.414, 7.716], [3.48, 10.066, 10.997], [8.96, 0.223, 12.377], [5.513, 8.206, 5.591], [7.06, 6.074, 12.012], [8.765, 9.824, 6.524], [5.03, 0.634, 8.533], [2.208, 0.648, 5.767], [1.169, 5.876, 13.871], [7.158, 0.734, 17.305], [5.619, 7.061, 9.217], [5.986, 8.249, 13.304], [8.359, 1.548, 10.087], [8.962, 6.721, 6.715], [3.206, 9.453, 14.6], [8.94, 5.704, 7.994], [10.147, 10.12, 5.679], [3.121, 6.934, 11.592], [7.987, 1.631, 8.51], [7.657, 6.452, 5.744], [0.04, 3.918, 9.152], [5.44, 9.821, 7.641], [5.764, 9.775, 6.034], [8.961, 4.293, 8.791], [3.486, 8.525, 11.525], [9.542, 10.079, 13.758], [1.09, 1.648, 8.946], [3.611, 1.467, 6.116], [2.461, 5.691, 5.603], [5.948, 7.334, 12.014], [8.666, 0.412, 7.713], [9.104, 7.183, 14.69], [1.766, 6.825, 7.85], [0.99, 0.051, 9.189], [6.324, 6.992, 7.788], [8.091, 4.424, 10.155], [1.752, 10.134, 14.673], [6.371, 1.542, 8.583], [6.106, 6.777, 6.183], [9.592, 7.323, 16.245], [8.414, 3.063, 7.861], [5.112, 5.533, 5.78], [2.17, 10.046, 10.103], [1.471, 6.856, 6.24], [6.132, 7.954, 10.488], [10.166, 10.222, 10.071], [4.819, 0.511, 5.439], [1.897, 1.333, 14.648], [8.879, 8.308, 7.12], [2.216, 3.307, 10.782], [3.632, 4.993, 7.826], [3.628, 3.132, 5.793], [2.034, 6.603, 12.72], [6.576, 4.482, 17.125], [9.486, 0.862, 11.002], [4.578, 6.374, 12.085], [1.202, 9.896, 6.186], [1.726, 8.403, 5.706], [6.708, 4.847, 10.888], [1.096, 9.805, 7.79], [4.09, 7.516, 8.869], [7.354, 10.024, 5.707], [10.123, 6.358, 13.735], [0.046, 2.095, 11.314], [0.877, 2.834, 10.041], [10.402, 6.494, 5.973], [4.242, 9.415, 24.127], [9.499, 9.41, 24.139], [5.389, 0.662, 24.561], [5.928, 0.405, 19.098], [4.219, 3.987, 20.325], [0.462, 2.41, 22.742], [9.989, 8.888, 18.642], [5.714, 5.914, 22.742], [5.385, 4.165, 24.556], [6.812, 0.785, 20.874], [4.238, 5.912, 24.126], [8.245, 2.41, 22.556], [6.1, 2.392, 16.756], [1.58, 0.662, 23.024], [9.684, 3.939, 20.337], [2.944, 5.778, 20.299], [7.09, 4.154, 20.858], [8.818, 5.765, 20.495], [0.465, 9.412, 22.744], [8.24, 5.914, 22.555], [4.752, 0.762, 16.903], [1.854, 0.677, 20.979], [1.226, 4.228, 13.648], [1.575, 7.661, 23.02], [0.025, 3.789, 18.287], [5.845, 4.378, 19.21], [3.485, 7.6, 16.892], [2.949, 0.667, 24.5], [2.96, 9.627, 20.279], [0.142, 7.657, 24.554], [6.151, 7.679, 19.083], [5.384, 7.663, 24.557], [4.714, 6.192, 19.228], [9.319, 0.556, 20.106], [8.203, 0.663, 24.517], [8.162, 5.882, 17.082], [4.239, 2.412, 24.129], [4.861, 6.185, 15.045], [2.988, 5.909, 22.537], [7.817, 6.195, 14.935], [1.576, 4.16, 23.022], [2.994, 9.423, 22.539], [4.322, 3.307, 17.494], [5.72, 9.415, 22.747], [8.287, 2.323, 20.34], [7.163, 7.674, 20.893], [2.945, 4.164, 24.495], [9.497, 2.408, 24.139], [0.46, 5.909, 22.739], [1.78, 4.256, 20.96], [8.199, 7.663, 24.512], [6.83, 4.163, 23.038], [0.142, 4.159, 24.556], [9.352, 0.673, 14.944], [2.992, 2.41, 22.538], [9.821, 7.43, 20.798], [2.946, 7.664, 24.49], [8.985, 2.506, 18.433], [8.804, 9.098, 20.502], [1.636, 2.625, 18.917], [9.494, 5.908, 24.138], [2.153, 9.766, 18.497], [8.199, 4.162, 24.512], [8.249, 9.42, 22.556], [2.823, 2.486, 20.499], [0.146, 0.659, 24.559], [2.027, 5.695, 18.49], [6.834, 0.664, 23.041], [1.627, 3.661, 16.451], [5.719, 2.412, 22.748], [6.829, 7.663, 23.039], [2.293, 7.704, 20.625], [7.408, 9.377, 18.996], [4.84, 9.156, 19.567], [7.346, 5.916, 19.049], [6.207, 4.626, 14.022], [6.621, 7.511, 17.123], [0.642, 9.783, 13.523], [9.429, 4.262, 16.434], [2.984, 2.694, 12.78], [9.747, 5.739, 18.477], [6.444, 2.443, 18.956], [3.985, 1.074, 19.562], [2.642, 1.393, 17.251], [1.091, 9.73, 16.123], [1.677, 6.287, 15.347], [10.393, 2.837, 15.084], [0.283, 1.731, 16.939], [3.358, 5.186, 16.514], [1.158, 7.822, 17.55], [8.804, 8.668, 14.104], [6.886, 2.799, 14.994], [6.024, 3.759, 11.852], [9.277, 0.215, 17.578], [4.983, 8.355, 15.435], [4.141, 3.648, 14.367]]}, "structure_after_r2SCAN": {"cell_angstrom": [10.5, 10.5, 30.0], "elements": "O O O Si O Si O Si O O O Si Si O Si O Si O O Si O O O Si Si O O O Si Si O Si O Si O Si O Si O Si O O Si O Si O O O O Si O O O O O O O O O O Si O Si O Si O O O O O Si O Hf Hf O Hf O O O O O O Hf O Hf Hf O Hf O Hf O O O O O Hf Hf Hf O O Hf O Hf O O O O Hf Hf O O O Hf O O O Hf O O Hf O O O Hf O O O O O O Hf O Hf O O O Hf O O Hf O O Hf O O O O Th O O O Th O O O Th O O Th O Th Th O O O Th Th O", "tags": "111010011010001111101001000000111001010101100100101101010011110010001110222112122122121111221112111212121121212122121122212221212111212212121221111111111111111111111111", "positions_angstrom": [[2.652, 6.137, 10.256], [3.5, 0.74, 12.157], [4.727, 0.131, 10.012], [3.048, 6.274, 8.671], [5.693, 5.479, 9.703], [3.704, 4.766, 6.206], [3.866, 1.414, 7.716], [3.521, 10.145, 10.99], [9.057, 0.22, 12.351], [5.513, 8.206, 5.591], [7.077, 5.958, 11.95], [8.765, 9.824, 6.524], [5.03, 0.634, 8.533], [2.208, 0.648, 5.767], [1.445, 5.829, 13.789], [7.411, 0.496, 17.168], [5.618, 7.046, 9.205], [6.198, 8.24, 13.216], [8.37, 1.536, 10.084], [8.962, 6.721, 6.715], [3.396, 9.264, 14.393], [8.94, 5.704, 7.994], [10.147, 10.12, 5.679], [3.202, 7.022, 11.534], [7.987, 1.631, 8.51], [7.657, 6.452, 5.744], [0.04, 3.918, 9.152], [5.44, 9.821, 7.641], [5.764, 9.775, 6.034], [8.961, 4.293, 8.791], [3.57, 8.592, 11.433], [9.757, 10.015, 13.642], [1.056, 1.662, 8.868], [3.611, 1.467, 6.116], [2.461, 5.691, 5.603], [6.052, 7.298, 11.967], [8.666, 0.412, 7.713], [9.385, 7.108, 14.541], [1.766, 6.825, 7.85], [1.015, 0.077, 9.17], [6.324, 6.992, 7.788], [8.034, 4.359, 10.129], [1.997, 10.029, 14.502], [6.371, 1.542, 8.583], [6.106, 6.777, 6.183], [9.889, 7.24, 16.08], [8.414, 3.063, 7.861], [5.112, 5.533, 5.78], [2.228, 10.151, 10.071], [1.471, 6.856, 6.24], [6.23, 7.908, 10.439], [10.203, 10.219, 10.047], [4.819, 0.511, 5.439], [2.192, 1.201, 14.592], [8.879, 8.308, 7.12], [2.313, 3.291, 10.612], [3.632, 4.993, 7.826], [3.628, 3.132, 5.793], [2.167, 6.754, 12.702], [6.851, 4.37, 16.843], [9.534, 0.869, 10.966], [4.641, 6.422, 12.008], [1.202, 9.896, 6.186], [1.726, 8.403, 5.706], [6.631, 4.787, 10.822], [1.096, 9.805, 7.79], [4.09, 7.516, 8.869], [7.354, 10.024, 5.707], [10.378, 6.222, 13.623], [0.085, 2.111, 11.258], [0.917, 2.833, 9.99], [10.402, 6.494, 5.973], [4.817, 9.27, 23.935], [10.074, 9.265, 23.948], [5.964, 0.517, 24.369], [6.427, 0.262, 19.062], [4.696, 3.818, 20.071], [1.038, 2.265, 22.551], [10.402, 8.81, 18.429], [6.29, 5.769, 22.55], [5.96, 4.02, 24.365], [7.34, 0.7, 20.733], [4.813, 5.766, 23.935], [8.82, 2.265, 22.364], [6.354, 2.113, 16.516], [2.155, 0.517, 22.833], [10.202, 3.816, 20.143], [3.436, 5.627, 20.105], [7.596, 4.007, 20.643], [9.315, 5.642, 20.269], [1.041, 9.267, 22.552], [8.815, 5.768, 22.364], [5.015, 0.539, 16.246], [2.372, 0.526, 20.789], [1.657, 4.227, 13.45], [2.15, 7.516, 22.829], [0.481, 3.621, 18.021], [6.333, 4.218, 19.006], [3.79, 7.468, 16.763], [3.524, 0.522, 24.308], [3.43, 9.468, 20.06], [0.717, 7.511, 24.363], [6.633, 7.532, 18.91], [5.96, 7.517, 24.366], [5.188, 6.051, 19.059], [9.809, 0.444, 19.908], [8.778, 0.517, 24.326], [8.57, 5.697, 16.869], [4.814, 2.266, 23.937], [5.21, 6.128, 14.948], [3.563, 5.763, 22.346], [8.108, 6.123, 14.774], [2.151, 4.015, 22.83], [3.569, 9.278, 22.348], [4.607, 3.014, 17.212], [6.295, 9.27, 22.556], [8.846, 2.227, 20.167], [7.748, 7.472, 20.696], [3.52, 4.018, 24.304], [10.072, 2.262, 23.947], [1.035, 5.764, 22.547], [2.304, 4.094, 20.783], [8.775, 7.518, 24.321], [7.405, 4.018, 22.846], [0.717, 4.014, 24.365], [9.604, 0.553, 14.873], [3.567, 2.265, 22.347], [10.377, 7.266, 20.545], [3.521, 7.519, 24.298], [9.338, 2.42, 18.234], [9.352, 8.951, 20.288], [2.06, 2.461, 18.728], [10.069, 5.763, 23.946], [2.603, 9.604, 18.292], [8.774, 4.016, 24.32], [8.824, 9.275, 22.365], [3.291, 2.336, 20.278], [0.721, 0.514, 24.368], [2.459, 5.523, 18.337], [7.409, 0.518, 22.85], [1.933, 3.595, 16.288], [6.294, 2.267, 22.557], [7.404, 7.518, 22.847], [2.792, 7.555, 20.465], [7.882, 9.243, 18.884], [5.324, 8.998, 19.44], [7.813, 5.756, 18.813], [6.521, 4.562, 14.071], [6.969, 7.448, 16.962], [0.854, 9.778, 13.342], [9.742, 4.111, 16.152], [3.543, 2.922, 12.435], [10.198, 5.578, 18.212], [6.791, 2.293, 18.713], [4.444, 0.898, 19.291], [3.011, 1.179, 17.032], [1.33, 9.598, 15.954], [1.952, 6.185, 15.276], [10.853, 2.711, 14.845], [0.624, 1.658, 16.776], [3.723, 5.033, 16.364], [1.526, 7.671, 17.385], [9.069, 8.566, 13.917], [7.167, 2.607, 14.79], [5.837, 3.713, 11.745], [9.622, 0.116, 17.362], [5.244, 8.371, 15.36], [4.441, 3.639, 14.306]]}, "run_times": ["melt and quench of 2 cells with the learned potential PET-MAD, 64 runs (168 atoms): 2,776 to 5,001 s each on 4 vCPUs (AMD EPYC, Intel Xeon).", "r²SCAN relaxation, 127 runs (168 atoms): 162 to 802 s each on 16 vCPUs (AMD EPYC, Intel Xeon).", "HSE06 single point, 4 runs (168 atoms): 509 to 933 s each on 16 vCPUs (AMD EPYC, Intel Xeon)."]}